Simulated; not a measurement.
{"formula": "ScZrNi2Al4", "space_group": "Amm2", "property": "electron–phonon coupling and superconductivity", "method": {"name": "Harmonic phonons and their coupling to the electrons by linear response in r²SCAN, without spin–orbit coupling, and then the isotropic Eliashberg equations, with an assumed μ* of 0.13, the conventional value (arXiv:cond-mat/9604124), which we take at the phonons' root mean square energy", "program": "dft", "known_error": "In our tests on 39 superconductors it gave 0.3 to 5.5 times the measured transition temperature, and typically 1.3 times, on 20 its λ was typically 1.5 times the value inferred from experiment, and a few metals that hardly superconduct, or don't, got transitions of up to 12 K."}, "notes": ["The mesh of phonons stands for a supercell 12 Å wide. The electrons' smearing of 0.4 eV, with which the phonons were calculated, can hide a weak charge-density wave. For the sums over the Fermi surface, the phonons and their coupling were interpolated onto a much denser mesh.", "With an eighth of the points on the mesh for the Fermi surface, λ comes out within 1%. The full mesh's density of states is within 3% of the converged one. The phonons' own mesh wasn't refined. At q = (0, 0.5, 0.5), q = (0.5, 0, 0) and q = (0.5, 0, 1) in the reciprocal axes of the cell that is given, where a distortion would double the primitive cell, the phonons are merely interpolated, so an instability there could be missed.", "A transition temperature of zero means that none was found down to 0.1 K."], "structure": {"cell": {"a": 6.525, "b": 4.03, "c": 9.535}, "sites": [["Sc", "2a", 0, 0, 0], ["Zr", "2b", 0.5, 0, 0.1354], ["Ni", "2a", 0, 0, 0.2751], ["Ni", "2b", 0.5, 0, 0.8602], ["Al", "4c", 0.2007, 0, 0.7132], ["Al", "4c", 0.3005, 0, 0.4229]], "relaxed_in": "r²SCAN", "starting_structure": "a calculated one from the Open Quantum Materials Database"}, "values": {"electron_phonon_coupling_lambda": 0.17, "lambda_by_the_element_that_moves": {"Sc": 0.02, "Zr": 0.04, "Ni": 0.05, "Al": 0.06}, "three_lowest_branches_share_of_lambda_percent": 23, "most_strongly_coupled_share_of_the_zone_that_gives_half_of_lambda_percent": 32, "superconducting_temperature_K": 0.0, "superconducting_temperature_at_other_mu_star_K": {"0.10": 0, "0.16": 0}, "superconducting_temperature_anisotropic_K": 0.0, "sommerfeld_coefficient_with_phonon_enhancement_mJ_per_K2_per_mol_of_formula_units": 5.7, "states_of_both_spins_at_fermi_level_per_eV_per_atom": 0.26, "plasma_energy_eV": 3.3, "root_mean_square_fermi_speed_1e6_m_per_s": 0.51, "coupling_weighted_logarithmic_mean_phonon_energy_meV": 23, "coupling_weighted_root_mean_square_phonon_energy_meV": 26, "lambda_times_mean_square_phonon_energy_meV2": 120, "phonon_energy_below_which_half_of_lambda_lies_meV": 22, "highest_phonon_energy_meV": 51}, "ground_state": {"method": "r²SCAN", "program": "dft", "energy_above_hull_meV_per_atom": 0, "magnetic_order": "none"}, "run_times": {"this_property": ["r²SCAN single point, 2 runs (8 atoms): 15 s (72 k-points) and 24 s (800 k-points) on 4 vCPUs (Intel Xeon).", "r²SCAN relaxation (8 atoms, 288 k-points, 4 steps): 12 s on 16 vCPUs (Intel Xeon).", "r²SCAN DFPT electron–phonon coupling with its ground state, Boltzmann resistivity and Eliashberg equations (8 atoms, 324 k-points, 12-point q-mesh, 6,144-point fine k- and q-mesh): 35 min on 60 vCPUs (Intel Xeon).", "Together these used 35 vCPU-hours."]}}